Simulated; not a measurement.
{"series": "Capture at the levels of C_As–Cu_Ga in zinc-blende GaAs", "what_changes": "the charge", "about": "These values are gathered from the members' own records, and the series may have further members that aren't given here. A pair of members is compared in the methods that have both. The methods disagree on it if two put it in opposite orders, each by more than any stated margin, and it's otherwise too close to tell if one is within that margin. Signs are counted likewise. A percentage is null where the mean size is within the margin. Agreement between methods doesn't show that they're right.", "quantities": [{"quantity": "the level above the valence band, in eV", "methods_and_checks": ["DFT, in supercells of 120 to 224 sites, with the screened hybrid HSE06, r²SCAN with 1/ε∞ of exact exchange (DD-r²SCAN), the middle-range hybrid HISS and plain r²SCAN. Each has its own band edges and its own curves, along the line between the two charges' minima. A small v is a vacancy. HSE06's levels passed their lab check, missing 55 measured ones, mostly in Si, Ge and GaN, by 0.13 eV on average (10% of the gap), while HISS's and r²SCAN's failed it. HSE06's differences within a host missed by 0.14 eV, nearly their own mean size, its only three in oxides were about 0.4 eV too shallow, and no gate oxide or silicon nitride was checked."], "members": [{"member": "(0/-1)", "note": "Its own record has further notes. It's outside the gap in r²SCAN.", "HSE06": 0.03, "r²SCAN": -0.02}, {"member": "(-1/-2)", "note": "Its own record has further notes.", "DD-r²SCAN": 0.47, "r²SCAN": 0.37}, {"member": "(-2/-3)", "note": "Its own record has further notes.", "HSE06": 0.83, "DD-r²SCAN": 0.88, "HISS": 0.93, "r²SCAN": 0.71}]}, {"quantity": "the mean of the two charges' relaxation energies, in eV", "methods_and_checks": ["DFT, in supercells of 120 to 224 sites, with the screened hybrid HSE06, r²SCAN with 1/ε∞ of exact exchange (DD-r²SCAN), the middle-range hybrid HISS and plain r²SCAN. Each has its own band edges and its own curves, along the line between the two charges' minima. A small v is a vacancy. These missed their lab check: 20 in HSE06, mostly in GaN, were too large by 0.17 eV on average (53% of their mean), as an offset and not a factor, though changes within a host were good to 28%."], "members": [{"member": "(0/-1)", "note": "Its own record has further notes. HSE06's, DD-r²SCAN's and r²SCAN's rest on an extended curve."}, {"member": "(-1/-2)", "note": "Its own record has further notes."}, {"member": "(-2/-3)", "note": "Its own record has further notes."}]}, {"quantity": "the classical barrier to capturing an electron, in eV, where the level is in the gap and the curves give one under 2.5", "methods_and_checks": ["DFT, in supercells of 120 to 224 sites, with the screened hybrid HSE06, r²SCAN with 1/ε∞ of exact exchange (DD-r²SCAN), the middle-range hybrid HISS and plain r²SCAN. Each has its own band edges and its own curves, along the line between the two charges' minima. A small v is a vacancy. These missed their lab check: half of 16 in HSE06 were 0.12 to 2.3 eV where the measured activation energy is under 0.09, so a high one doesn't show that the real capture is slow."], "members": [{"member": "(0/-1)", "note": "Its own record has further notes. HSE06's is over 2.5."}, {"member": "(-1/-2)", "note": "Its own record has further notes. HSE06's is not found, as the level stops moving. DD-r²SCAN's and r²SCAN's rest on an extended curve."}, {"member": "(-2/-3)", "note": "Its own record has further notes.", "r²SCAN": 0.06}]}, {"quantity": "the classical barrier to capturing a hole, in eV, where the level is in the gap and the curves give one under 2.5", "methods_and_checks": ["DFT, in supercells of 120 to 224 sites, with the screened hybrid HSE06, r²SCAN with 1/ε∞ of exact exchange (DD-r²SCAN), the middle-range hybrid HISS and plain r²SCAN. Each has its own band edges and its own curves, along the line between the two charges' minima. A small v is a vacancy. These missed their lab check: half of 16 in HSE06 were 0.12 to 2.3 eV where the measured activation energy is under 0.09, so a high one doesn't show that the real capture is slow."], "members": [{"member": "(0/-1)", "note": "Its own record has further notes. HSE06's and DD-r²SCAN's rest on an extended curve.", "HSE06": 0.01, "DD-r²SCAN": 0.0}, {"member": "(-1/-2)", "note": "Its own record has further notes. HSE06's is 0.2 to 0.4, by where the extension begins. DD-r²SCAN's and r²SCAN's rest on an extended curve."}, {"member": "(-2/-3)", "note": "Its own record has further notes. HSE06's is 1.1 to 1.8, by where the extension begins. DD-r²SCAN's and r²SCAN's rest on an extended curve."}]}]}